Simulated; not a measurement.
{"formula": "Bi3SbS6", "space_group": "Cmc2_1", "property": "Pockels effect", "method": {"name": "r²SCAN perturbation theory for χ⁽²⁾, the Raman tensors and the Born charges, and r²SCAN+rVV10 finite displacements for the vibrations at Γ, in a clamped cell at 0 K and at low optical frequency", "program": "The DFT code, with our own scripts for combining those by Veithen, Gonze and Ghosez's formula", "known_error": "In our tests of χ⁽²⁾, from which the electrons' part follows, on CdTe, ZnGeP₂, GaAs and ZnO, whose gaps in r²SCAN are under 1.5 eV, the largest entries were 1.2, 1.2, 1.35 and 3.2 times those measured with infrared light (ZnO's by Zu et al., arXiv:2304.14532), and a smaller entry was far rougher."}, "notes": ["The electrons' response keeps r²SCAN's own gap, which is about 1.4 eV on its k-mesh, though a mesh can miss the band edges. The electrons' part of r doesn't rest on the vibrations, and is given for its own best directions.", "If spin–orbit coupling, which this response leaves out, makes the real gap narrower than r²SCAN's is without it, the electrons' response is probably larger.", "Where a cation has a lone pair, as Pb, Bi and Sn can, r²SCAN can greatly overstate the polar distortion, as it did in PbTiO₃ and Sn₂P₂S₆.", "The tests that give the known error had no compound of Bi.", "The remaining notes are on the crystal's structure and ground state.", "Without spin–orbit coupling, the gap in r²SCAN+rVV10 of a compound of Pb, Bi or Po can be far wider than the real one, as it is in PbTe and Bi₂Te₃.", "With spin–orbit coupling a gap in r²SCAN+rVV10 is usually too narrow, so it needn't be nearer the real one than the gap without."], "values": {"largest_r_pm_per_V": null, "largest_n3r_pm_per_V": null, "largest_n3r_over_the_permittivity_along_the_field_pm_per_V": null, "largest_electrons_part_pm_per_V": 2.09, "refractive_indices_for_light_polarised": {"along a": 3.276, "along b": 3.42, "along c": 3.62}}, "structure": {"cell": {"a": 10.913, "b": 13.848, "c": 6.943}, "sites": [["Bi", "4a", 0, 0.1066, 0], ["Bi", "8b", 0.1926, 0.39, 0.0268], ["Sb", "4a", 0, 0.3297, 0.5851], ["S", "4a", 0, 0.2652, 0.2098], ["S", "4a", 0, 0.476, 0.8389], ["S", "8b", 0.1613, 0.2376, 0.7574], ["S", "8b", 0.1724, 0.0297, 0.2379]], "relaxed_in": "r²SCAN+rVV10", "starting_structure": "a calculated one from the Alexandria database"}, "ground_state": {"method": "r²SCAN+rVV10", "program": "dft", "energy_above_hull_meV_per_atom": 92, "magnetic_order": "none"}, "notes_on_the_results": {"notes": ["No r is given. A vibration at Γ is imaginary, at 39i cm⁻¹, so in r²SCAN+rVV10 the crystal would distort, unless zero-point motion or heat holds it. The ions' response is given only at a minimum. That vibration's kinetic energy is 55% Sb, 29% S and 16% Bi. Moving the atoms along the vibration at 39i cm⁻¹ would lower the space group to P2_1.", "The remaining notes are on the crystal's structure and ground state.", "Another structure of this formula, one from Alexandria in space group P2_1/m, lies 60 meV per atom below the crystal."]}, "run_times": {"this_property": ["r²SCAN DFPT Raman tensors and χ⁽²⁾ with their ground state (20 atoms, 36 k-points, 80-point k-mesh for the density and further k-points of its own for the field's response): 10 min on 16 vCPUs (Intel Xeon).", "r²SCAN+rVV10 finite-difference Γ-point phonons with their ground state (20 atoms, 36 k-points): 3.4 min on 16 vCPUs (Intel Xeon).", "r²SCAN DFPT permittivity and Born charges with their ground state (20 atoms, 36 k-points, further k-points of its own for the field's response): 99 s on 16 vCPUs (Intel Xeon).", "Together these used 4.1 vCPU-hours."]}}